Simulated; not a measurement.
{"formula": "CaNi2TeO6", "space_group": "R3", "property": "effective masses", "method": {"name": "r²SCAN+U without spin–orbit coupling or phonons, as the bare bands' conductivity masses, averaged over each edge's carriers at 300 K", "program": "The DFT code and BoltzTraP2 26.3.1"}, "notes": ["A carrier's mass is the harmonic mean over directions.", "The distance to the next band is the least at one k-point, among the states within 0.1 eV of the edge.", "A density-of-states mass is that of one band with both spins which would hold as many carriers.", "The moments are held in their order, which a real crystal may have lost at 300 K. Another order, even of nearly the same energy, can halve or double a heavy mass.", "These masses can depend strongly on the U, and with the same U two codes differed by a quarter in one of our tests. Real carriers in such a crystal may hop as small polarons, which are left out.", "Coordinates of k are in the reciprocal axes of the conventional cell.", "The remaining notes are on the crystal's structure and ground state.", "In our tests on oxides of divalent Mn or Ni, the gap in r²SCAN with a U was mostly too narrow, by up to 1.8 eV.", "r²SCAN+U can choose the wrong magnetic order, or give one to a crystal that really has none."], "caution": "Some of these results are doubtful; see the notes after them.", "values": {"electron_mass_mₑ": 0.48, "electron_masses_by_direction_mₑ": {"in the ab plane": 0.47, "along c": 0.5}, "electron_density_of_states_mass_mₑ": 0.39, "effective_density_of_conduction_states_at_300_K_per_cm3": 6e+18, "conduction_bottom_at": "Γ", "distance_to_the_next_conduction_band_of_its_spin_eV": 0.94, "distance_to_the_conduction_bottom_of_the_other_spin_eV": 0.02, "hole_mass_mₑ": 13, "hole_masses_by_direction_mₑ": {"in the ab plane": 12, "along c": 16}, "hole_density_of_states_mass_mₑ": 17, "effective_density_of_valence_states_at_300_K_per_cm3": 1.7e+21, "valence_top_at": "near k = (0.5, −0.23, 0.4)", "distance_to_the_next_valence_band_of_its_spin_eV": 0.0, "distance_to_the_valence_top_of_the_other_spin_eV": 0.1}, "structure": {"cell": {"a": 5.256, "c": 14.368}, "sites": [["Ca", "3a", 0, 0, 0], ["Ni", "3a", 0, 0, 0.2049], ["Ni", "3a", 0, 0, 0.7139], ["Te", "3a", 0, 0, 0.5161], ["O", "9b", 0.0182, 0.3406, 0.1165], ["O", "9b", 0.0722, 0.7042, 0.2709]], "relaxed_in": "r²SCAN+U (U = 2.4 eV on Ni)", "starting_structure": "a calculated one from the Alexandria database"}, "ground_state": {"method": "r²SCAN+U", "program": "dft", "energy_above_hull_meV_per_atom": 18, "magnetic_order": "ferrimagnetic"}, "notes_on_the_results": {"notes": ["HSE06 puts the valence top near k = (0, 0, 1.01), so the holes' masses may differ from these.", "The remaining notes are on the crystal's structure and ground state.", "Its opposed Ni moments are equal, as in an antiferromagnet, and it counts as ferrimagnetic only because no symmetry relates their sites."], "on_the_method": {"known_error": "We have no test on magnets or on bands as narrow as its holes', whose masses depend strongly on the functional and the U, and whose real carriers often hop as small polarons."}}, "run_times": {"this_property": ["r²SCAN+U single point with band energies, 6 runs (10 atoms, 7×7×7 k-mesh, spin-polarised): from 14 s (bands at 19 k-points) to 36 s (bands at 320 k-points) on 16 vCPUs (AMD EPYC), summing to 2.4 min.", "r²SCAN+U single point with band energies (10 atoms, 7×7×7 k-mesh, bands at 1 k-point, spin-polarised): 32 s on 4 vCPUs (AMD EPYC).", "BoltzTraP2, band interpolation and Boltzmann transport (10 atoms, 6 bands, 449 irreducible k-points): 35 s on 4 vCPUs (AMD EPYC).", "Together these used 42 vCPU-minutes."]}}